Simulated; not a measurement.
{"formula": "ScAg2In", "space_group": "Fm-3m", "property": "relaxed structure and formation energy", "method": {"name": "r²SCAN", "program": "dft", "known_error": "On alloys and other crystals with few anions or none in our tests, it missed measured formation enthalpies by 0.05 eV per atom and volumes by 1.5% on average."}, "notes": ["A learned potential took the relaxation's first steps, and DFT finished it. No distortion of lower symmetry was looked for, except any that an order of spins or orbitals brings, so the crystal may be unstable against one.", "The hull is built from a list of measured and predicted phases of these elements, in the same method. Most of those were relaxed by a learned potential and then loosely by DFT, which in a few left the potential's cell as it was.", "In our tests the cohesive energies of 22 transition metals missed by 0.4 eV per atom on average, and a compound carries its elements' errors in proportion.", "The states at the Fermi level are averaged over about 0.1 eV.", "The formation energy is relative to hcp Sc (ferromagnetic in r²SCAN, unlike the real metal; the moments lower it by about 40 meV per atom), fcc Ag and tetragonal In.", "Our list of phases has no other structure of this formula, so none was compared."], "structure": {"cell": {"a": 6.739}, "sites": [["Sc", "4a", 0, 0, 0], ["Ag", "8c", 0.25, 0.25, 0.25], ["In", "4b", 0.5, 0.5, 0.5]], "relaxed_in": "r²SCAN", "before_relaxation": {"source": "a measured one from the Crystallography Open Database", "space_group": "Fm-3m", "cell": {"a": 6.72}, "sites": [["Sc", "4a", 0, 0, 0], ["Ag", "8c", 0.25, 0.25, 0.25], ["In", "4b", 0.5, 0.5, 0.5]]}}, "values": {"formation_energy_eV_per_atom": -0.337, "energy_above_hull_meV_per_atom": 0, "cohesive_energy_eV_per_atom": 3.38, "band_gap_eV": 0.0, "states_at_fermi_level_per_eV_per_atom": 0.38, "unenhanced_sommerfeld_coefficient_mJ_per_K2_per_mol_of_atoms": 0.89, "density_g_per_cm3": 8.15, "volume_Å3_per_atom": 19.13, "magnetic_order": "none", "dimensions_of_bonding": 3, "is_polar": false, "nearest_neighbours_Å": {"Ag–In": 2.92, "Sc–Ag": 2.92}, "neighbours": {"Sc": "8 Ag at 2.92 Å and 6 In at 3.37 Å", "Ag": "4 Sc at 2.92 Å, 4 In at 2.92 Å and 6 Ag at 3.37 Å", "In": "8 Ag at 2.92 Å and 6 Sc at 3.37 Å"}, "lowest_mixture_of_other_formulas": [{"formula": "ScAg4", "space_group": "I4/m", "share_of_atoms": 0.469, "formation_energy_eV_per_atom": -0.187, "structure_is_from": "the Materials Project"}, {"formula": "ScAgIn", "space_group": "P-62m", "share_of_atoms": 0.281, "formation_energy_eV_per_atom": -0.401, "structure_is_from": "OQMD"}, {"formula": "Sc2AgIn5", "space_group": "Pbam", "share_of_atoms": 0.25, "formation_energy_eV_per_atom": -0.409, "structure_is_by_analogy": true}], "energy_above_that_mixture_meV_per_atom": -34}, "measured": ["Measured at an unlisted temperature: a = 6.720 Å (Dwight and Kimball, Journal of the Less Common Metals, 1987; COD 1509650). The relaxed volume is 0.8% larger.", "Measured: volume 18.97 Å³/atom (diffraction)."], "notes_on_the_results": {"notes": ["The relaxed crystal is itself among the listed phases, one from the Materials Project, and the Materials Project or the COD lists a sample in its space group.", "No lower state came from starting with parallel or opposed spins."]}, "run_times": {"relaxation_and_ground_state": ["r²SCAN single point, 8 runs: from 2 s (4 atoms, 432 k-points, spin-polarised, light settings) to 11 s (8 atoms, 256 k-points, spin-polarised, light settings) on 4 vCPUs, summing to 47 s.", "r²SCAN relaxation, 2 runs (4 atoms, 4 steps): 9 s (8×8×8 k-mesh) and 31 s (14×14×14 k-mesh) on 4 vCPUs (Intel Xeon).", "r²SCAN single point with band energies (4 atoms, 8×8×8 k-mesh, bands at 108 k-points): 6 s on 4 vCPUs (Intel Xeon).", "Together these used 6.2 vCPU-minutes."]}}